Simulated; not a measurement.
{"material": "amorphous Si₇₄Al₁₈Y₈ oxide", "family": "silicate glasses and oxynitrides", "design": {"base": "Si", "second": "Y", "second_percent": 8, "third": "Al", "third_percent": 18, "fourth": null, "fourth_percent": 0, "nitrogen": 0}, "nominal_atomic_percent": {"Al": 6.27, "O": 65.16, "Si": 25.78, "Y": 2.79}, "method": "One cell of this glass, which learned potentials quenched from the melt and DFT then relaxed. One cell's values scatter about the glass's. Springs kept the hot anions from pairing. So fast a quench leaves more disorder than a real glass has, and the composition may really crystallise or unmix. VASP then calculated the cells in r²SCAN+rVV10 at one k-point, without spin. A cell counts as relaxed if no force is over 0.15 eV/Å. A learned potential proposes how the ions follow a strain or a field, and directions in which it slides are pinned. That can leave one cell's modulus a fifth too high. The moduli are Voigt's averages, an upper bound. Neighbours are counted within 1.32 times the cation's usual distance to its three nearest anions, and their means are over the cations. The mean bond length averages each kind of bond's median. The formation energy is from the elements' crystals and molecules, whose runs had their own cutoff and k-meshes, with no correction. The electrons' responses are plain r²SCAN's. The spectrum is of independent electrons on a finer mesh, with the empty bands raised by HSE06's shift. Tauc's line is fitted where α is 30,000 to 200,000 per cm, and no gap is given where it ends well below the cells' lowest transitions. The index is at 633 nm, from ε∞ in a finite field, with that spectrum's dispersion.", "check_against_measurements": {"summary": "Against measurements on dense films and bulk glasses of oxides and oxynitrides, this method's mean error, and its root-mean-square error in a change, were: density 1% low and 5% (45 cases); Young's modulus 18% low and 21% (29 cases); index 1% high and 3% (34 cases); dielectric constant κ 3% low and 37% (76 cases); Tauc gap 13% low and 23% (31 cases, and 1 with no value). Over amorphous materials of all sorts, they were 1% high and 2% for 50 bond lengths, and 1% high and 13% for 53 coordination numbers. No formation energy or thermal conductivity was compared.", "properties": {"density": {"bar": "met", "least_change_taken_as_resolved": "12%"}, "Young's modulus": {"bar": "missed, with an error in a change of 21% (23% among films), against a bar of 11% and 64% for predicting no change", "least_change_taken_as_resolved": "26%"}, "refractive index": {"bar": "missed, with an error in a change of 4.1% among films, against a bar of 3.5% and 19% for predicting no change", "least_change_taken_as_resolved": "7%"}, "dielectric constant κ": {"bar": "missed, with an error in a change of 37% (45% among films), against a bar of 15% and 90% for predicting no change", "least_change_taken_as_resolved": "57%"}, "Tauc gap": {"bar": "missed, with an error in a change of 23%, against a bar of 9% and 39% for predicting no change", "least_change_taken_as_resolved": "26%"}, "mean bond length": {"bar": "missed, with an error in a change of 2.7% among films, against a bar of 2% and 22% for predicting no change", "least_change_taken_as_resolved": "4%"}, "mean coordination number": {"bar": "missed, with an error in a change of 13% (15% among films), against a bar of 10% and 69% for predicting no change", "least_change_taken_as_resolved": "17%"}}}, "atoms_in_the_cell": {"Al": 6, "O": 67, "Si": 26, "Y": 4}, "density_g_per_cm3": 2.62, "youngs_modulus_gpa": 63.55, "mean_coordination": 4.194, "mean_bond_length_angstrom": 1.749, "formation_energy_ev_per_atom": -3.085, "static_dielectric_constant": 5.501, "refractive_index": 1.542, "tauc_gap_ev": 6.911, "bulk_modulus_gpa": 36.227, "shear_modulus_gpa": 26.312, "electronic_dielectric_constant": 2.346, "hse06_gap_between_levels_at_gamma_ev": 6.14, "failures": [], "structure_from_the_learned_potential": {"cubic_cell_side_angstrom": 11.399, "positions_angstrom": {"Al": [[9.484, 1.035, 4.026], [10.851, 9.798, 5.392], [7.509, 6.78, 8.386], [8.146, 6.903, 5.719], [6.459, 10.626, 7.543], [5.149, 8.881, 3.772]], "O": [[10.532, 7.392, 9.185], [4.51, 3.893, 8.594], [9.723, 2.815, 4.145], [5.953, 3.734, 10.816], [9.21, 1.794, 7.651], [0.591, 1.591, 7.863], [1.399, 1.451, 1.648], [2.8, 8.182, 0.509], [6.786, 10.475, 9.23], [3.848, 3.103, 4.056], [1.676, 5.615, 2.002], [10.654, 3.083, 9.505], [6.931, 2.7, 8.698], [10.689, 8.573, 6.641], [6.129, 11.241, 1.935], [5.577, 5.033, 5.738], [8.089, 5.412, 4.908], [2.373, 0.961, 4.05], [5.192, 2.91, 1.769], [11.351, 5.021, 4.812], [5.085, 0.842, 4.154], [11.172, 6.524, 0.31], [10.603, 4.737, 2.344], [0.485, 4.085, 0.175], [4.813, 10.402, 11.324], [11.152, 0.142, 0.001], [0.304, 6.22, 7.192], [6.823, 0.798, 6.908], [10.817, 3.729, 6.951], [4.381, 5.226, 2.907], [0.888, 3.082, 3.579], [7.586, 9.674, 6.61], [6.798, 5.326, 8.893], [1.687, 4.027, 9.066], [1.452, 1.944, 10.451], [9.31, 10.607, 4.715], [6.484, 3.643, 3.798], [4.252, 1.708, 11.141], [5.326, 8.729, 2.041], [3.987, 6.771, 6.916], [5.408, 7.473, 4.686], [2.405, 11.175, 11.325], [9.036, 6.668, 7.285], [2.301, 7.101, 4.336], [3.525, 4.273, 0.189], [0.786, 9.331, 4.354], [0.002, 10.647, 8.933], [0.042, 9.008, 10.993], [9.176, 10.168, 10.249], [4.776, 10.126, 7.256], [6.582, 10.095, 4.193], [3.179, 9.197, 9.256], [7.163, 9.403, 0.255], [7.789, 1.002, 3.636], [6.694, 7.091, 6.815], [2.011, 4.462, 6.334], [7.751, 8.024, 9.497], [4.044, 6.801, 10.149], [3.628, 1.71, 6.279], [3.516, 9.483, 4.1], [2.177, 10.871, 7.465], [11.274, 11.206, 6.267], [11.11, 0.668, 3.488], [3.837, 0.308, 9.163], [1.595, 7.202, 9.79], [8.479, 8.208, 4.657], [7.515, 3.217, 6.205]], "Si": [[3.541, 10.363, 8.205], [0.29, 5.28, 1.24], [3.887, 0.188, 10.821], [5.865, 9.895, 1.05], [4.683, 3.186, 0.258], [10.595, 2.527, 7.986], [10.742, 10.334, 10.384], [5.298, 6.627, 6.046], [5.05, 3.765, 3.108], [7.596, 2.098, 7.362], [10.531, 7.297, 7.57], [0.628, 11.342, 7.631], [7.988, 9.671, 5.087], [3.74, 1.57, 4.707], [6.961, 4.317, 5.186], [6.059, 3.956, 9.213], [0.117, 7.496, 10.463], [0.715, 3.38, 10.176], [7.692, 9.501, 10.109], [6.414, 0.251, 3.459], [0.44, 4.824, 6.385], [10.811, 3.885, 3.72], [2.979, 8.021, 10.346], [1.206, 0.812, 0.203], [1.07, 1.46, 3.226], [2.191, 8.65, 4.275]], "Y": [[3.084, 5.678, 8.482], [2.99, 2.305, 8.165], [3.665, 6.239, 1.052], [2.411, 4.971, 4.096]]}}, "structure_relaxed_by_dft": {"cubic_cell_side_angstrom": 11.37, "positions_angstrom": {"Al": [[9.456, 1.032, 4.029], [10.82, 9.789, 5.37], [7.508, 6.754, 8.356], [8.139, 6.876, 5.696], [6.44, 10.582, 7.502], [5.146, 8.851, 3.751]], "O": [[10.504, 7.393, 9.174], [4.503, 3.91, 8.585], [9.695, 2.807, 4.172], [5.95, 3.716, 10.802], [9.186, 1.773, 7.644], [0.599, 1.593, 7.851], [1.418, 1.46, 1.649], [2.814, 8.185, 0.519], [6.755, 10.462, 9.193], [3.835, 3.089, 4.074], [1.683, 5.611, 2.005], [10.616, 3.075, 9.501], [6.885, 2.651, 8.673], [10.678, 8.57, 6.627], [6.09, 11.215, 1.933], [5.565, 5.004, 5.719], [8.082, 5.385, 4.886], [2.355, 0.95, 4.061], [5.134, 2.87, 1.768], [11.323, 5.02, 4.824], [5.06, 0.826, 4.157], [11.136, 6.515, 0.324], [10.568, 4.743, 2.364], [0.473, 4.072, 0.203], [4.803, 10.382, 11.276], [11.117, 0.172, 11.366], [0.323, 6.213, 7.198], [6.823, 0.77, 6.846], [10.781, 3.728, 6.955], [4.382, 5.206, 2.903], [0.883, 3.082, 3.583], [7.569, 9.614, 6.592], [6.832, 5.286, 8.87], [1.664, 4.048, 9.054], [1.462, 1.957, 10.426], [9.277, 10.582, 4.704], [6.471, 3.605, 3.783], [4.23, 1.716, 11.061], [5.319, 8.692, 2.02], [3.974, 6.761, 6.889], [5.412, 7.446, 4.663], [2.393, 11.145, 11.283], [9.028, 6.655, 7.262], [2.311, 7.089, 4.337], [3.514, 4.283, 0.177], [0.79, 9.324, 4.346], [0.012, 10.622, 8.907], [0.042, 9.008, 10.984], [9.153, 10.154, 10.199], [4.766, 10.084, 7.207], [6.565, 10.061, 4.177], [3.168, 9.169, 9.216], [7.151, 9.392, 0.249], [7.768, 0.998, 3.624], [6.686, 7.048, 6.792], [2.016, 4.439, 6.337], [7.713, 8.009, 9.463], [4.048, 6.794, 10.12], [3.619, 1.677, 6.298], [3.519, 9.465, 4.06], [2.152, 10.796, 7.402], [11.214, 11.207, 6.241], [11.071, 0.666, 3.465], [3.806, 0.299, 9.107], [1.593, 7.19, 9.788], [8.467, 8.175, 4.625], [7.504, 3.204, 6.2]], "Si": [[3.521, 10.326, 8.148], [0.287, 5.277, 1.259], [3.87, 0.188, 10.764], [5.845, 9.874, 1.038], [4.661, 3.18, 0.25], [10.566, 2.515, 7.982], [10.717, 10.329, 10.356], [5.287, 6.6, 6.022], [5.029, 3.735, 3.108], [7.578, 2.069, 7.339], [10.517, 7.294, 7.559], [0.623, 11.316, 7.596], [7.966, 9.632, 5.065], [3.72, 1.554, 4.722], [6.953, 4.29, 5.166], [6.053, 3.937, 9.194], [0.115, 7.493, 10.458], [0.706, 3.386, 10.168], [7.669, 9.492, 10.071], [6.391, 0.253, 3.457], [0.445, 4.812, 6.394], [10.775, 3.884, 3.736], [2.982, 8.013, 10.326], [1.208, 0.823, 0.204], [1.064, 1.459, 3.224], [2.192, 8.637, 4.256]], "Y": [[3.061, 5.684, 8.459], [2.983, 2.331, 8.168], [3.682, 6.244, 1.06], [2.409, 4.957, 4.092]]}}, "run_times": ["melt and quench on the learned potential PET-MAD-S 1.6 (with VASP's single points, to correct its pressure), 6 runs (98 to 103 atoms): 6,265 to 9,932 s each on 4 vCPUs (AMD EPYC).", "r²SCAN+rVV10 relaxation in VASP, 6 runs (98 to 103 atoms): 278 to 774 s each on 16 vCPUs (AMD EPYC, Intel Xeon).", "r²SCAN response to a field in VASP, 4 runs (98 to 103 atoms): 1,264 to 2,246 s each on 16 vCPUs (AMD EPYC).", "r²SCAN+rVV10 force constants in VASP, 4 runs (98 to 103 atoms): 539 to 786 s each on 16 vCPUs (AMD EPYC).", "r²SCAN+rVV10 elastic constants in VASP, 6 runs (98 to 103 atoms): 740 to 5,887 s each on 16 vCPUs (AMD EPYC, Intel Xeon).", "HSE06 levels in VASP, 4 runs (98 to 103 atoms): 130 to 358 s each on 16 vCPUs (AMD EPYC, Intel Xeon).", "r²SCAN optical spectrum in VASP, 4 runs (98 to 103 atoms): 445 to 711 s each on 16 vCPUs (AMD EPYC, Intel Xeon).", "r²SCAN response to a field in VASP (again, by damped steps, as the Born charges had missed their sum rule), 2 runs (98 to 103 atoms): 1,282 to 2,387 s each on 16 vCPUs (AMD EPYC, Intel Xeon)."]}